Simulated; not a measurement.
{"formula": "YMgAg4Al2", "space_group": "R-3m", "property": "plasma frequency and Fermi velocity", "method": {"name": "r²SCAN", "program": "The DFT code and BoltzTraP2 26.3.1", "known_error": "In our tests on 28 metals, its plasma frequencies missed the measured ones by 13% in the median and were mostly too high, most of all in the magnets Fe and FeSn, at 1.7 and 2.6 times the measured."}, "notes": ["BoltzTraP2 interpolated the bands from 2891 irreducible k-points. The sums over the Fermi surface are at 300 K, without spin–orbit coupling. The plasma frequency is Drude's, unscreened. All electrons are taken to have one mean free path λ, which isn't calculated. Correlations that make electrons heavier are left out."], "structure": {"cell": {"a": 4.548, "c": 24.978}, "sites": [["Y", "3a", 0, 0, 0], ["Mg", "3b", 0, 0, 0.5], ["Ag", "6c", 0, 0, 0.1283], ["Ag", "6c", 0, 0, 0.3941], ["Al", "6c", 0, 0, 0.2476]], "relaxed_in": "r²SCAN", "starting_structure": "a calculated one from the Alexandria database"}, "values": {"plasma_frequency_eV": 5.89, "rms_fermi_velocity_1e5_m_per_s": 7.73, "resistivity_times_mean_free_path_1e-16_ohm_m2": 11.4, "lowest_plasma_frequency_eV": 5.84, "highest_plasma_frequency_eV": 5.92, "resistivity_times_mean_free_path_along_best_axis_1e-16_ohm_m2": 11.3, "resistivity_times_mean_free_path_along_worst_axis_1e-16_ohm_m2": 11.4}, "ground_state": {"method": "r²SCAN", "program": "dft", "energy_above_hull_meV_per_atom": 87, "magnetic_order": "none"}, "notes_on_the_results": {"notes": ["The plasma frequency is 5.92 eV in the ab plane and 5.84 along c, with a root mean square of 5.89. On their own k-mesh, these sums have 0.41 states per eV and atom at the Fermi level.", "The resistivity times λ is 11.4 × 10⁻¹⁶ Ω m² in the ab plane and 11.3 along c, with a harmonic mean of 11.4."]}, "run_times": {"this_property": ["r²SCAN single point with band energies (8 atoms, 392 k-points, bands at 58 k-points): 7 s on 4 vCPUs (AMD EPYC).", "r²SCAN single point with band energies, 10 runs (8 atoms, 392 k-points): from 8 s (bands at 169 k-points) to 18 s (bands at 964 k-points) on 16 vCPUs, summing to 2.3 min.", "BoltzTraP2, band interpolation and Boltzmann transport, 5 runs (8 atoms, 6 bands): from 12 s (396 irreducible k-points) to 63 s (2,891 irreducible k-points) on 4 vCPUs (Intel Xeon), summing to 2.1 min.", "Together these used 46 vCPU-minutes."]}}